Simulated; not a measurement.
{"formula": "Ba3GeO5", "space_group": "P4/ncc", "property": "spin–orbit splittings at the band edges", "method": {"name": "r²SCAN with spin–orbit coupling", "program": "dft", "known_error": "In our tests on 11 semiconductors with no atom heavier than tellurium, r²SCAN's split-off energies were typically 5% under the measured ones (in Carrier and Wei, arXiv:cond-mat/0403409), while its gaps are usually too narrow, and its spin splittings have had only one test against measurement (Sakano et al., arXiv:1205.3005)."}, "notes": ["The bands, and so the gap, were made self-consistent with spin–orbit coupling, with no atom moved.", "The crystal has an inversion, which with time reversal keeps every level twofold, so no band's spins are split.", "The remaining notes are on the crystal's structure and ground state.", "The gap in r²SCAN is typically 20 to 30% too narrow, by our tests."], "values": {"r²SCAN_gap_without_the_coupling_eV": 3.78, "r²SCAN_gap_with_the_coupling_eV": 3.76, "valence_top_at": "Γ", "conduction_bottom_at": "Γ", "valence_spin_splitting_meV": 0, "valence_spin_splitting_coefficient_α_eV_Å": 0, "conduction_spin_splitting_meV": 0, "conduction_spin_splitting_coefficient_α_eV_Å": 0}, "structure": {"origin_choice": 2, "cell": {"a": 7.339, "c": 11.675}, "sites": [["Ba", "4c", 0.25, 0.25, -0.0009], ["Ba", "8f", 0.066, 0.934, 0.25], ["Ge", "4b", 0.75, 0.25, 0], ["O", "4c", 0.25, 0.25, 0.2752], ["O", "16g", 0.0985, 0.6356, 0.4074]], "relaxed_in": "r²SCAN", "starting_structure": "a calculated one from the Materials Project"}, "ground_state": {"method": "r²SCAN", "program": "dft", "energy_above_hull_meV_per_atom": 0, "magnetic_order": "none"}, "notes_on_the_results": {"notes": ["Without the coupling, neither edge is a threefold level that lies clear of the other bands, so no split-off energy is given."]}, "run_times": {"this_property": ["r²SCAN+SOC single point with band energies (36 atoms, 18 k-points, with a search for the band edges over many further k-points): 43 s on 16 vCPUs (AMD EPYC)."]}}